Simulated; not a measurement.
{"formula": "C14H18Ag2I4N2", "space_group": "P-1", "property": "Bader charges", "method": {"name": "r²SCAN+rVV10, with Bader's analysis of the density", "program": "our DFT code", "known_error": "In our tests on over 100 crystals, our DFT code's and VASP's mean charges of an element differed by 0.01 e in the median, and by about 0.3 e at most, in perchlorates, where our DFT code's match a calculation with all the electrons."}, "notes": ["Sites are numbered by element in the order of the structure's list, and are given only where an element's atoms differ by 0.05 e or more.", "A Bader charge is not an oxidation state: in a salt it's usually smaller, and in an alloy it also counts how the atoms share the space.", "Our own script averages the atoms' charges, and gives any maximum of the density on a bond between two like atoms of a non-metal or metalloid to those atoms.", "The values leave out spin–orbit coupling.", "The remaining notes are on the crystal's structure and ground state.", "r²SCAN+rVV10 puts Cu's and Ag's filled d levels too high, so such a compound's gap is typically 0.6 to 1.1 eV too narrow, and can close.", "With spin–orbit coupling a gap in r²SCAN+rVV10 is usually too narrow, so it needn't be nearer the real one than the gap without."], "values": {"mean_charges_e": {"Ag": 0.32, "C": 0.18, "N": -1.35, "H": 0.09, "I": -0.53}, "charges_of_unlike_sites_e": {"C1": -0.01, "C2": 0.01, "C3": 0.05, "C4": 0.43, "C5": 0.45, "C6": 0.02, "C7": 0.29, "H1": 0.12, "H2": 0.1, "H3": 0.14, "H4": 0.14, "H5": 0.01, "H6": 0.04, "H7": 0.08, "H8": 0.15, "H9": 0.06}, "mean_basin_volumes_Å3": {"Ag": 23.4, "C": 10.1, "N": 11.3, "H": 6.1, "I": 49.1}}, "structure": {"cell": {"a": 7.229, "b": 8.255, "c": 9.219, "alpha": 90.7, "beta": 92.15, "gamma": 107.62}, "sites": [["Ag", "2i", 0.2429, 0.0056, 0.0051], ["C", "2i", 0.1106, 0.3398, 0.2548], ["C", "2i", 0.1227, 0.3616, 0.4051], ["C", "2i", 0.2257, 0.4662, 0.1705], ["C", "2i", 0.2517, 0.5061, 0.4677], ["C", "2i", 0.3534, 0.6083, 0.2378], ["C", "2i", 0.4219, 0.9231, 0.4672], ["C", "2i", 0.4933, 0.2225, 0.5478], ["N", "2i", 0.3664, 0.6248, 0.3838], ["H", "2i", 0.0136, 0.2248, 0.2041], ["H", "2i", 0.0369, 0.2661, 0.4755], ["H", "2i", 0.2198, 0.4548, 0.0532], ["H", "2i", 0.2703, 0.5313, 0.5841], ["H", "2i", 0.2991, 0.8869, 0.5387], ["H", "2i", 0.3693, 0.9531, 0.3612], ["H", "2i", 0.3667, 0.1879, 0.6151], ["H", "2i", 0.4497, 0.7101, 0.1786], ["H", "2i", 0.451, 0.2578, 0.4408], ["I", "2i", 0.0525, 0.1764, 0.8066], ["I", "2i", 0.4096, 0.7737, 0.8593]], "relaxed_in": "r²SCAN+rVV10", "starting_structure": "a measured one from the Crystallography Open Database"}, "ground_state": {"method": "r²SCAN+rVV10", "program": "our DFT code", "energy_above_hull_meV_per_atom": 146, "magnetic_order": "none"}, "run_times": {"this_property": ["Our DFT code, r²SCAN+rVV10 single point with Bader charges (40 atoms, 72 k-points): 27 s on 16 vCPUs (AMD EPYC)."]}}